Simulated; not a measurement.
{"formula": "La3AgSiS7", "space_group": "P6_3", "property": "point defect", "of": {"defect": "La on Ag's site"}, "method": {"name": "HSE06 supercell at one k-point, with the atoms held where r²SCAN left them after a search in PBEsol, and corrected for its size", "program": "VASP 6.6.1, with our DFT code for the band gap and the permittivities, and pydefect 0.10.1 for the correction"}, "notes": ["Charges from +2 to 0 were calculated, in a supercell of 48 atoms whose images lie 10.5 Å apart. There, at one mean-value k-point, away from Γ, VASP relaxed eleven defect structures with PBEsol, and then, with r²SCAN, the best at each charge that the defect held. A relaxation stops, often at its first step in the second functional, once it is predicted to gain under 4 meV more in the first or 8 meV in the second, and that gain is counted. One that runs out of steps may have up to 50 meV left. The size correction (after Kumagai and Oba) uses a static permittivity of 14.9 to 15.6 by axis.", "VASP then ran HSE06 on four of the defect's structures and on the perfect cell, with the atoms held. Those are the states that were stable in r²SCAN or might become so, with any other spin that lay lowest in PBEsol but that neither of the two could hold, and the hybrid hasn't tested any other charge. The valence-band top is the perfect cell's highest level, moved by r²SCAN's step from its k-point to the true top, and the gap of 2.8 eV is HSE06's by our DFT code.", "Where La has a partly filled d or f shell, its levels are less sure, since its structures and spins come from semilocal functionals, and a hybrid too can misplace such a shell. Much of the conduction-band bottom lies on La, whose 4f levels r²SCAN misplaces, so the defect's levels are less sure than usual.", "Only the nearest neighbours are listed, so longer bonds may be left out.", "The remaining notes are on the crystal's structure and ground state.", "r²SCAN puts Cu's and Ag's filled d levels too high, so such a compound's gap is typically 0.6 to 1.1 eV too narrow, and can close."], "caution": "Some of these results are doubtful; see the notes after them.", "structure": {"cell": {"a": 10.497, "c": 5.817}, "sites": [["Ag", "2a", 0, 0, 0], ["La", "6c", 0.121, 0.3596, 0.0363], ["Si", "2b", "1/3", "2/3", 0.6251], ["S", "2b", "1/3", "2/3", 0.2638], ["S", "6c", 0.0868, 0.2637, 0.5243], ["S", "6c", 0.1194, 0.5935, 0.7659]], "relaxed_in": "r²SCAN", "starting_structure": "a measured one from the Crystallography Open Database"}, "values": {"host_band_gap_eV": 2.8, "stable_charges": null, "transition_levels": [{"charges": "+2/+1", "above_valence_band_eV": null, "below_conduction_band_eV": null}, {"charges": "+1/0", "above_valence_band_eV": null, "below_conduction_band_eV": null}]}, "ground_state": {"method": "r²SCAN", "program": "our DFT code", "energy_above_hull_meV_per_atom": 0, "magnetic_order": "none"}, "notes_on_the_results": {"notes": ["The study in r²SCAN has these doubts. At a charge of +1 the electron settles on La, whose empty 4f levels r²SCAN puts too low, so that charge's energy and levels aren't settled. Whether a charge more negative than +1 is stable isn't known, since that turns on an energy that this method can't give. The hybrid ran only on its structures, so a level beside a charge of +1 isn't settled here either.", "As the Fermi level rises through the gap, the defect's charge seems to go from +2 to +1, then 0. (+2/+1) isn't settled: at a charge of +1, the study in r²SCAN, with self-interaction taken out, traps its electron, and the hybrid binds it less than that study does, and by under 0.6 eV if at all, on a structure from that study. (+1/0) isn't settled: at a charge of +1, the study in r²SCAN, with self-interaction taken out, traps its electron, and the hybrid binds it less than that study does, and by under 0.6 eV if at all, on a structure from that study. It isn't known whether the defect can turn negative.", "Counting from the valence-band top, the study from r²SCAN's energies, in the same gap, has (+2/+1) at 2.39 eV; (+1/0) not settled. That study's energy at a charge of +1 isn't plain r²SCAN's, whose self-interaction tends to spread a carrier. The trapped electron's energy is taken from its orbital, as calculated in the same structure without that carrier. Not all of that study's levels are settled.", "At a charge of +2, it has 6 S at 2.72 to 2.92 Å and 1 Ag at 2.97 Å, where Ag had 3 S at 2.45 Å and 2 Ag at 2.91 Å (of which 1 Ag is now 3.35 Å away), and lies 1.0 Å off the site, and one Ag atom has moved 1.1 Å away from the defect's site.", "With self-interaction taken out, the study in r²SCAN traps an electron 0.41 eV from the conduction-band bottom, at a charge of +1. Methods can differ by half an eV or more on such a carrier, even on one structure.", "These further numbers aren't settled. A state at a charge of +1 isn't counted, since a carrier is bound less than in r²SCAN with its self-interaction taken out. If it is counted, then by HSE06's own states, at +2, +1 and 0, (+2/+1) lies 0.26 eV below the conduction-band bottom, and (+1/0) lies 0.00 eV inside the conduction band.", "HSE06 often makes so wide a gap too narrow, by a few tenths of an eV or, in the widest, by over 2 eV, so levels may lie further from one edge or both than is given, and one just inside the true gap may be missed."], "on_the_method": {"known_error": "This sort of defect wasn't checked systematically, but donors' levels deeper than 0.1 eV were 0.3 eV from measured ones on average, and anion vacancies' 0.5 eV."}}, "run_times": {"this_property": ["Our DFT code, r²SCAN single point (24 atoms, 36 k-points): 22 s on 4 vCPUs (AMD EPYC).", "Our DFT code, HSE06 single point with band energies (24 atoms, 36 k-points, bands at 2 k-points): 3.0 min on 32 vCPUs (AMD EPYC).", "Our DFT code, r²SCAN single point with band energies (24 atoms, 45 k-points, bands at 4 k-points): 31 s on 4 vCPUs (AMD EPYC).", "Our DFT code, r²SCAN DFPT Γ-point phonons, permittivity and Born charges with their ground state (24 atoms, 45 k-points, further k-points of its own for the field's response): 2.6 min on 16 vCPUs (AMD EPYC).", "pydefect, finite-size charge corrections, 14 runs: 2 to 5 s each on 4 vCPUs, summing to 36 s.", "Its runs, timed or not, include those on the perfect crystal, and the semilocal search for the defect's structures."]}}